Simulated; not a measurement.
{"material": "amorphous Zr₀.₈Ti₀.₂O₁.₄₅N₀.₃₆ on 4H-SiC", "family": "amorphous insulators on GaN and silicon carbide", "design": {"channel": "4H-SiC", "host": "Zr", "guest": "Ti", "share": 0.2, "nitrogen": 0.2}, "what": "one periodic stack of amorphous Zr₀.₈Ti₀.₂O₁.₄₅N₀.₃₆ and 4H-SiC(0001), with two interfaces", "formula": "Ti7Zr28C120H24N16O58Si120", "method": "Quenched from the melt with the learned potential PET-MAD, and partly relaxed in r²SCAN with the channel's inner planes held. The barriers use this stack's line-up, HSE06 edges for the channel, and dielectric-dependent PBE0 edges for the vibrating glass. The channel is two mirrored halves, whose backs are capped with hydrogen and face each other across a gap.", "check_against_measurements": {"summary": "Barriers for holes were compared with 18 photoemission values from three groups, mostly of simple oxides on GaN. A change of insulator within one group's values was 0.63 eV off, against 1.03 eV for predicting no change, but among the metal oxides alone it was hardly better than predicting no change. Barriers for electrons failed the same check (1.6 eV off, no better than no change), and oxynitrides, the interface's own dipole and the other properties are unchecked.", "properties": {"barrier for holes": {"bar": "missed, with an error in a change of 0.63 eV, where 0.5 was allowed and predicting no change gives 1.03", "least_change_taken_as_resolved": "0.65 eV"}}, "failed": {"barrier for electrons": "an error in a change of 1.63 eV, against a bar of 0.50 and 1.60 for predicting no change"}}, "known_limit": "Against 12 measured cases on GaN and SiC, ten of this method's conduction edges were within about 0.8 eV, as often high as low. MgO's was about 3 eV too low, and that of an oxide of Al and Ti 1.5 eV too high. So a change in the barrier for electrons between insulators was no better than predicting none.", "caveats": ["By our own rule, a cell is partly crystallised if its cations' strongest Bragg peak is over half a perfect crystal's. Glassy ones have 0.15 to 0.4 of it, and some lie between.", "The hybrid's gaps of these glasses can miss those of real films by about 2 eV either way. Silica's is 9.9 eV against a measured 8.9 (Afanas'ev and Stesmans, 2000), and MgO's barriers on GaN are 2.3 eV for holes and 0.1 for electrons, against a measured 1.2 and 2.8 (Supardan and colleagues, 2019)."], "quench_ps": 13.8, "partly_crystallised": false, "strongest_bragg_peak_of_the_cations": 0.322, "barriers_ev": {"electrons": -0.406, "holes": 1.393}, "r2scan_gap_at_one_k_point_ev": 1.914, "largest_force_left_ev_angstrom": 0.075, "structure_from_learned_potential": {"lattice_angstrom": [[9.228, 5.328, 0.0], [-9.228, 5.328, 0.0], [0.0, 0.0, 44.103]], "sites_fractional": [["Si", 0.9962, 0.4986, 0.6218], ["Si", 0.1632, 0.8319, 0.6225], ["Si", 0.9981, 1.0, 0.622], ["Si", 0.1666, 0.3346, 0.6217], ["Si", 0.329, 0.666, 0.6221], ["Si", 0.3346, 0.1745, 0.6242], ["Si", 0.5065, 0.5026, 0.6204], ["Si", 0.6661, 0.8332, 0.6215], ["Si", 0.5011, 0.9977, 0.623], ["Si", 0.6645, 0.3286, 0.6198], ["Si", 0.8324, 0.6666, 0.6193], ["Si", 0.8349, 0.1665, 0.6223], ["C", 0.1634, 0.6659, 0.6071], ["C", 0.3335, 0.0026, 0.6103], ["C", 0.1663, 0.1674, 0.608], ["C", 0.3352, 0.5004, 0.6081], ["C", 0.4985, 0.8317, 0.6078], ["C", 0.5004, 0.3334, 0.6067], ["C", 0.6676, 0.6693, 0.6061], ["C", 0.8319, 0.9994, 0.6073], ["C", 0.6663, 0.1634, 0.6072], ["C", 0.8308, 0.498, 0.6068], ["C", 0.9998, 0.8342, 0.6071], ["C", 0.0003, 0.3342, 0.6076], ["Si", 0.166, 0.6665, 0.5645], ["Si", 0.3334, 0.0007, 0.5656], ["Si", 0.1667, 0.1668, 0.5649], ["Si", 0.3334, 0.5, 0.5647], ["Si", 0.4997, 0.8333, 0.5647], ["Si", 0.4995, 0.3329, 0.5642], ["Si", 0.6667, 0.6674, 0.5638], ["Si", 0.833, 0.9999, 0.5645], ["Si", 0.6664, 0.1655, 0.5644], ["Si", 0.8331, 0.4996, 0.564], ["Si", 0.0003, 0.8338, 0.5643], ["Si", 0.0002, 0.3335, 0.5646], ["C", 0.1667, 0.5, 0.5501], ["C", 0.3333, 0.8333, 0.5501], ["C", 0.1667, 1.0, 0.5501], ["C", 0.3333, 0.3333, 0.5501], ["C", 0.5, 0.6667, 0.5501], ["C", 0.5, 0.1667, 0.5501], ["C", 0.6667, 0.5, 0.5501], ["C", 0.8333, 0.8333, 0.5501], ["C", 0.6667, 1.0, 0.5501], ["C", 0.8333, 0.3333, 0.5501], ["C", 0.0, 0.6667, 0.5501], ["C", 0.0, 0.1667, 0.5501], ["Si", 0.1667, 0.5, 0.5072], ["Si", 0.3333, 0.8333, 0.5072], ["Si", 0.1667, 1.0, 0.5072], ["Si", 0.3333, 0.3333, 0.5072], ["Si", 0.5, 0.6667, 0.5072], ["Si", 0.5, 0.1667, 0.5072], ["Si", 0.6667, 0.5, 0.5072], ["Si", 0.8333, 0.8333, 0.5072], ["Si", 0.6667, 1.0, 0.5072], ["Si", 0.8333, 0.3333, 0.5072], ["Si", 0.0, 0.6667, 0.5072], ["Si", 0.0, 0.1667, 0.5072], ["C", 0.1667, 0.6667, 0.4929], ["C", 0.3333, 0.0, 0.4929], ["C", 0.1667, 0.1667, 0.4929], ["C", 0.3333, 0.5, 0.4929], ["C", 0.5, 0.8333, 0.4929], ["C", 0.5, 0.3333, 0.4929], ["C", 0.6667, 0.6667, 0.4929], ["C", 0.8333, 0.0, 0.4929], ["C", 0.6667, 0.1667, 0.4929], ["C", 0.8333, 0.5, 0.4929], ["C", 0.0, 0.8333, 0.4929], ["C", 0.0, 0.3333, 0.4929], ["Si", 0.1667, 0.6667, 0.4501], ["Si", 0.3333, 0.0, 0.4501], ["Si", 0.1667, 0.1667, 0.4501], ["Si", 0.3333, 0.5, 0.4501], ["Si", 0.5, 0.8333, 0.4501], ["Si", 0.5, 0.3333, 0.4501], ["Si", 0.6667, 0.6667, 0.4501], ["Si", 0.8333, 0.0, 0.4501], ["Si", 0.6667, 0.1667, 0.4501], ["Si", 0.8333, 0.5, 0.4501], ["Si", 0.0, 0.8333, 0.4501], ["Si", 0.0, 0.3333, 0.4501], ["C", 1.0, 0.5, 0.4359], ["C", 0.1667, 0.8333, 0.4359], ["C", 0.0, 0.0, 0.4359], ["C", 0.1667, 0.3333, 0.4359], ["C", 0.3333, 0.6667, 0.4359], ["C", 0.3333, 0.1667, 0.4359], ["C", 0.5, 0.5, 0.4359], ["C", 0.6667, 0.8333, 0.4359], ["C", 0.5, 1.0, 0.4359], ["C", 0.6667, 0.3333, 0.4359], ["C", 0.8333, 0.6667, 0.4359], ["C", 0.8333, 0.1667, 0.4359], ["Si", 1.0, 0.5, 0.393], ["Si", 0.1667, 0.8333, 0.393], ["Si", 0.0, 0.0, 0.393], ["Si", 0.1667, 0.3333, 0.393], ["Si", 0.3333, 0.6667, 0.393], ["Si", 0.3333, 0.1667, 0.393], ["Si", 0.5, 0.5, 0.393], ["Si", 0.6667, 0.8333, 0.393], ["Si", 0.5, 1.0, 0.393], ["Si", 0.6667, 0.3333, 0.393], ["Si", 0.8333, 0.6667, 0.393], ["Si", 0.8333, 0.1667, 0.393], ["C", 0.1667, 0.6667, 0.3787], ["C", 0.3333, 0.0, 0.3787], ["C", 0.1667, 0.1667, 0.3787], ["C", 0.3333, 0.5, 0.3787], ["C", 0.5, 0.8333, 0.3787], ["C", 0.5, 0.3333, 0.3787], ["C", 0.6667, 0.6667, 0.3787], ["C", 0.8333, 0.0, 0.3787], ["C", 0.6667, 0.1667, 0.3787], ["C", 0.8333, 0.5, 0.3787], ["C", 0.0, 0.8333, 0.3787], ["C", 0.0, 0.3333, 0.3787], ["H", 0.1667, 0.6667, 0.3544], ["H", 0.3333, 0.0, 0.3544], ["H", 0.1667, 0.1667, 0.3544], ["H", 0.3333, 0.5, 0.3544], ["H", 0.5, 0.8333, 0.3544], ["H", 0.5, 0.3333, 0.3544], ["H", 0.6667, 0.6667, 0.3544], ["H", 0.8333, 0.0, 0.3544], ["H", 0.6667, 0.1667, 0.3544], ["H", 0.8333, 0.5, 0.3544], ["H", 0.0, 0.8333, 0.3544], ["H", 0.0, 0.3333, 0.3544], ["Si", 0.0053, 0.5078, 0.998], ["Si", 0.1673, 0.8402, 0.0003], ["Si", 0.9993, 0.0043, 0.998], ["Si", 0.1694, 0.335, 0.0004], ["Si", 0.3358, 0.6697, 0.0008], ["Si", 0.336, 0.1694, 0.9995], ["Si", 0.5056, 0.5028, 0.9988], ["Si", 0.6676, 0.8363, 0.9989], ["Si", 0.5014, 0.0011, 0.9998], ["Si", 0.6689, 0.3348, 0.0024], ["Si", 0.8338, 0.6682, 0.0012], ["Si", 0.8353, 0.1726, 0.9989], ["C", 0.1692, 0.6722, 0.0137], ["C", 0.3353, 0.0031, 0.014], ["C", 0.1673, 0.1672, 0.0136], ["C", 0.337, 0.5022, 0.0137], ["C", 0.5017, 0.8351, 0.0143], ["C", 0.5011, 0.3354, 0.0143], ["C", 0.6683, 0.6701, 0.014], ["C", 0.8346, 0.0041, 0.0129], ["C", 0.668, 0.1677, 0.0148], ["C", 0.8374, 0.5027, 0.0144], ["C", 0.9993, 0.8377, 0.0139], ["C", 0.003, 0.339, 0.0133], ["Si", 0.1669, 0.6675, 0.0569], ["Si", 0.3338, 0.0005, 0.0569], ["Si", 0.1664, 0.1663, 0.0567], ["Si", 0.3342, 0.5003, 0.0569], ["Si", 0.5004, 0.8337, 0.057], ["Si", 0.4997, 0.3335, 0.0571], ["Si", 0.6667, 0.6674, 0.0569], ["Si", 0.8337, 0.0007, 0.0564], ["Si", 0.6669, 0.1664, 0.0573], ["Si", 0.8346, 0.5005, 0.0572], ["Si", 0.9997, 0.8346, 0.0569], ["Si", 0.0002, 0.3345, 0.0566], ["C", 0.1667, 0.5, 0.0712], ["C", 0.3333, 0.8333, 0.0712], ["C", 0.1667, 1.0, 0.0712], ["C", 0.3333, 0.3333, 0.0712], ["C", 0.5, 0.6667, 0.0712], ["C", 0.5, 0.1667, 0.0712], ["C", 0.6667, 0.5, 0.0712], ["C", 0.8333, 0.8333, 0.0712], ["C", 0.6667, 1.0, 0.0712], ["C", 0.8333, 0.3333, 0.0712], ["C", 0.0, 0.6667, 0.0712], ["C", 0.0, 0.1667, 0.0712], ["Si", 0.1667, 0.5, 0.1142], ["Si", 0.3333, 0.8333, 0.1142], ["Si", 0.1667, 1.0, 0.1142], ["Si", 0.3333, 0.3333, 0.1142], ["Si", 0.5, 0.6667, 0.1142], ["Si", 0.5, 0.1667, 0.1142], ["Si", 0.6667, 0.5, 0.1142], ["Si", 0.8333, 0.8333, 0.1142], ["Si", 0.6667, 1.0, 0.1142], ["Si", 0.8333, 0.3333, 0.1142], ["Si", 0.0, 0.6667, 0.1142], ["Si", 0.0, 0.1667, 0.1142], ["C", 0.1667, 0.6667, 0.1285], ["C", 0.3333, 0.0, 0.1285], ["C", 0.1667, 0.1667, 0.1285], ["C", 0.3333, 0.5, 0.1285], ["C", 0.5, 0.8333, 0.1285], ["C", 0.5, 0.3333, 0.1285], ["C", 0.6667, 0.6667, 0.1285], ["C", 0.8333, 0.0, 0.1285], ["C", 0.6667, 0.1667, 0.1285], ["C", 0.8333, 0.5, 0.1285], ["C", 0.0, 0.8333, 0.1285], ["C", 0.0, 0.3333, 0.1285], ["Si", 0.1667, 0.6667, 0.1713], ["Si", 0.3333, 0.0, 0.1713], ["Si", 0.1667, 0.1667, 0.1713], ["Si", 0.3333, 0.5, 0.1713], ["Si", 0.5, 0.8333, 0.1713], ["Si", 0.5, 0.3333, 0.1713], ["Si", 0.6667, 0.6667, 0.1713], ["Si", 0.8333, 0.0, 0.1713], ["Si", 0.6667, 0.1667, 0.1713], ["Si", 0.8333, 0.5, 0.1713], ["Si", 0.0, 0.8333, 0.1713], ["Si", 0.0, 0.3333, 0.1713], ["C", 1.0, 0.5, 0.1854], ["C", 0.1667, 0.8333, 0.1854], ["C", 0.0, 0.0, 0.1854], ["C", 0.1667, 0.3333, 0.1854], ["C", 0.3333, 0.6667, 0.1854], ["C", 0.3333, 0.1667, 0.1854], ["C", 0.5, 0.5, 0.1854], ["C", 0.6667, 0.8333, 0.1854], ["C", 0.5, 1.0, 0.1854], ["C", 0.6667, 0.3333, 0.1854], ["C", 0.8333, 0.6667, 0.1854], ["C", 0.8333, 0.1667, 0.1854], ["Si", 1.0, 0.5, 0.2284], ["Si", 0.1667, 0.8333, 0.2284], ["Si", 0.0, 0.0, 0.2284], ["Si", 0.1667, 0.3333, 0.2284], ["Si", 0.3333, 0.6667, 0.2284], ["Si", 0.3333, 0.1667, 0.2284], ["Si", 0.5, 0.5, 0.2284], ["Si", 0.6667, 0.8333, 0.2284], ["Si", 0.5, 1.0, 0.2284], ["Si", 0.6667, 0.3333, 0.2284], ["Si", 0.8333, 0.6667, 0.2284], ["Si", 0.8333, 0.1667, 0.2284], ["C", 0.1667, 0.6667, 0.2427], ["C", 0.3333, 0.0, 0.2427], ["C", 0.1667, 0.1667, 0.2427], ["C", 0.3333, 0.5, 0.2427], ["C", 0.5, 0.8333, 0.2427], ["C", 0.5, 0.3333, 0.2427], ["C", 0.6667, 0.6667, 0.2427], ["C", 0.8333, 0.0, 0.2427], ["C", 0.6667, 0.1667, 0.2427], ["C", 0.8333, 0.5, 0.2427], ["C", 0.0, 0.8333, 0.2427], ["C", 0.0, 0.3333, 0.2427], ["H", 0.1667, 0.6667, 0.2669], ["H", 0.3333, 0.0, 0.2669], ["H", 0.1667, 0.1667, 0.2669], ["H", 0.3333, 0.5, 0.2669], ["H", 0.5, 0.8333, 0.2669], ["H", 0.5, 0.3333, 0.2669], ["H", 0.6667, 0.6667, 0.2669], ["H", 0.8333, 0.0, 0.2669], ["H", 0.6667, 0.1667, 0.2669], ["H", 0.8333, 0.5, 0.2669], ["H", 0.0, 0.8333, 0.2669], ["H", 0.0, 0.3333, 0.2669], ["O", 0.3616, 0.1415, 0.7372], ["O", 0.3362, 0.6653, 0.9629], ["O", 0.5996, 0.7862, 0.7756], ["Zr", 0.9588, 0.6959, 0.7541], ["O", 0.3311, 0.5584, 0.8379], ["O", 0.6645, 0.8238, 0.6596], ["O", 0.0332, 0.5601, 0.731], ["O", 0.1509, 0.8512, 0.9632], ["O", 0.662, 0.3176, 0.6574], ["O", 0.8213, 0.6471, 0.8393], ["Zr", 0.8372, 0.4847, 0.8198], ["Zr", 0.3595, 0.3817, 0.6876], ["O", 0.4909, 0.4243, 0.7787], ["O", 0.1696, 0.335, 0.6598], ["Zr", 0.5207, 0.0908, 0.8135], ["O", 0.7903, 0.7026, 0.7742], ["Ti", 0.0057, 0.1631, 0.8003], ["Zr", 0.7055, 0.482, 0.6883], ["O", 0.5187, 0.9947, 0.6604], ["N", 0.5411, 0.4473, 0.7175], ["O", 0.6387, 0.3034, 0.8312], ["N", 0.5852, 0.9835, 0.72], ["Zr", 0.6493, 0.9613, 0.8673], ["O", 0.0999, 0.827, 0.9084], ["Zr", 0.0059, 0.1634, 0.6876], ["Zr", 0.3915, 0.9639, 0.7432], ["N", 0.2977, 0.0976, 0.8861], ["O", 0.5892, 0.7809, 0.8949], ["N", 0.8519, 0.5899, 0.9076], ["Zr", 0.168, 0.4798, 0.9358], ["N", 0.0276, 0.5367, 0.9582], ["O", 0.6071, 0.7461, 0.8389], ["Zr", 0.7785, 0.8124, 0.8087], ["O", 0.022, 0.6585, 0.7972], ["O", 0.3293, 0.1626, 0.9622], ["Zr", 0.5006, 0.2635, 0.8725], ["O", 0.3277, 0.0828, 0.82], ["N", 0.3671, 0.8766, 0.7848], ["Zr", 0.8961, 0.3646, 0.7469], ["O", 0.5156, 0.0645, 0.8645], ["Ti", 0.9912, 0.6762, 0.9392], ["O", 0.9867, 0.9674, 0.8197], ["Zr", 0.4875, 0.792, 0.6909], ["O", 0.6579, 0.8333, 0.9618], ["Zr", 0.659, 0.4726, 0.9328], ["O", 0.3643, 0.8538, 0.9053], ["Zr", 0.3243, 0.3939, 0.8105], ["O", 0.6802, 0.0362, 0.9137], ["O", 0.3487, 0.5592, 0.7806], ["Zr", 0.6864, 0.1606, 0.6879], ["O", 0.1118, 0.859, 0.853], ["O", 0.618, 0.2753, 0.9104], ["Ti", 0.6538, 0.1606, 0.9421], ["O", 0.8335, 0.6547, 0.9636], ["N", 0.7228, 0.3358, 0.7172], ["Zr", 0.0905, 0.053, 0.8618], ["O", 0.3864, 0.5784, 0.7128], ["O", 0.1465, 0.8154, 0.6597], ["O", 0.7865, 0.4417, 0.7733], ["N", 0.1347, 0.9018, 0.7592], ["O", 0.1655, 0.1996, 0.7775], ["Zr", 0.1876, 0.0302, 0.9318], ["Ti", 0.1486, 0.0801, 0.7434], ["Zr", 0.431, 0.7466, 0.8091], ["O", 0.6097, 0.9665, 0.8216], ["O", 0.0017, 0.0144, 0.9597], ["O", 0.531, 0.4552, 0.8974], ["O", 0.944, 0.4222, 0.8465], ["O", 0.8214, 0.6623, 0.6566], ["O", 0.8636, 0.6677, 0.7118], ["O", 0.1724, 0.338, 0.963], ["Zr", 0.5659, 0.32, 0.751], ["O", 0.9587, 0.2965, 0.7852], ["Ti", 0.3067, 0.9195, 0.8748], ["O", 0.3446, 0.213, 0.6606], ["Ti", 0.9976, 0.299, 0.8634], ["N", 0.9863, 0.9959, 0.6608], ["O", 0.0195, 0.3262, 0.9062], ["Zr", 0.9027, 0.108, 0.9245], ["N", 0.5078, 0.0001, 0.9607], ["O", 0.8702, 0.1871, 0.7226], ["O", 0.9874, 0.5013, 0.659], ["O", 0.6598, 0.7738, 0.7173], ["Ti", 0.9316, 0.7336, 0.877], ["Zr", 0.8419, 0.826, 0.6872], ["O", 0.4456, 0.3976, 0.845], ["O", 0.0863, 0.1167, 0.9069], ["Zr", 0.4964, 0.817, 0.9336], ["Zr", 0.1881, 0.8676, 0.8068], ["O", 0.5277, 0.5054, 0.6578], ["O", 0.3081, 0.7993, 0.7132], ["N", 0.8637, 0.1071, 0.8676], ["N", 0.9501, 0.9858, 0.723], ["O", 0.833, 0.0083, 0.785], ["O", 0.5265, 0.5026, 0.9622], ["N", 0.121, 0.2529, 0.837], ["O", 0.5775, 0.1484, 0.7698], ["N", 0.3168, 0.6688, 0.6607], ["Zr", 0.7515, 0.9656, 0.7423], ["Zr", 0.5112, 0.5944, 0.7488], ["O", 0.1945, 0.2424, 0.7151], ["O", 0.8953, 0.8765, 0.8803], ["O", 0.6708, 0.332, 0.965], ["O", 0.3285, 0.5711, 0.9056], ["Zr", 0.1472, 0.6611, 0.6843], ["Zr", 0.4681, 0.5805, 0.8733], ["N", 0.8446, 0.1721, 0.6611], ["O", 0.3184, 0.8155, 0.8401], ["N", 0.8326, 0.182, 0.9599]]}, "structure_after_r2scan": {"lattice_angstrom": [[9.228, 5.328, 0.0], [-9.228, 5.328, 0.0], [0.0, 0.0, 44.103]], "sites_fractional": [["Si", 0.9958, 0.4972, 0.6216], ["Si", 0.1626, 0.8305, 0.6224], ["Si", 0.9971, 0.9974, 0.6219], ["Si", 0.1664, 0.3328, 0.6217], ["Si", 0.3285, 0.6644, 0.6221], ["Si", 0.334, 0.1716, 0.6238], ["Si", 0.5053, 0.5002, 0.6204], ["Si", 0.6652, 0.8308, 0.6214], ["Si", 0.5007, 0.9961, 0.6229], ["Si", 0.664, 0.3265, 0.6198], ["Si", 0.8311, 0.6641, 0.6192], ["Si", 0.8347, 0.1645, 0.6221], ["C", 0.1631, 0.6647, 0.6071], ["C", 0.3331, 0.0006, 0.6102], ["C", 0.1655, 0.1654, 0.608], ["C", 0.3345, 0.4989, 0.6082], ["C", 0.4981, 0.8302, 0.6078], ["C", 0.5001, 0.3314, 0.6067], ["C", 0.6667, 0.6672, 0.6061], ["C", 0.8312, 0.9975, 0.6072], ["C", 0.6661, 0.1619, 0.6072], ["C", 0.8302, 0.4961, 0.6068], ["C", 0.999, 0.8321, 0.6071], ["C", 0.0003, 0.333, 0.6077], ["Si", 0.1659, 0.6663, 0.5645], ["Si", 0.3334, 0.0003, 0.5655], ["Si", 0.1665, 0.1663, 0.5649], ["Si", 0.3334, 0.4997, 0.5647], ["Si", 0.4997, 0.8329, 0.5647], ["Si", 0.4996, 0.3326, 0.5642], ["Si", 0.6665, 0.667, 0.5638], ["Si", 0.8328, 0.9995, 0.5645], ["Si", 0.6664, 0.1652, 0.5644], ["Si", 0.8329, 0.4992, 0.564], ["Si", 0.0001, 0.8334, 0.5643], ["Si", 0.0002, 0.3333, 0.5646], ["C", 0.1667, 0.5, 0.5501], ["C", 0.3333, 0.8333, 0.5501], ["C", 0.1667, 1.0, 0.5501], ["C", 0.3333, 0.3333, 0.5501], ["C", 0.5, 0.6667, 0.5501], ["C", 0.5, 0.1667, 0.5501], ["C", 0.6667, 0.5, 0.5501], ["C", 0.8333, 0.8333, 0.5501], ["C", 0.6667, 1.0, 0.5501], ["C", 0.8333, 0.3333, 0.5501], ["C", 0.0, 0.6667, 0.5501], ["C", 0.0, 0.1667, 0.5501], ["Si", 0.1667, 0.5, 0.5072], ["Si", 0.3333, 0.8333, 0.5072], ["Si", 0.1667, 1.0, 0.5072], ["Si", 0.3333, 0.3333, 0.5072], ["Si", 0.5, 0.6667, 0.5072], ["Si", 0.5, 0.1667, 0.5072], ["Si", 0.6667, 0.5, 0.5072], ["Si", 0.8333, 0.8333, 0.5072], ["Si", 0.6667, 1.0, 0.5072], ["Si", 0.8333, 0.3333, 0.5072], ["Si", 0.0, 0.6667, 0.5072], ["Si", 0.0, 0.1667, 0.5072], ["C", 0.1667, 0.6667, 0.4929], ["C", 0.3333, 0.0, 0.4929], ["C", 0.1667, 0.1667, 0.4929], ["C", 0.3333, 0.5, 0.4929], ["C", 0.5, 0.8333, 0.4929], ["C", 0.5, 0.3333, 0.4929], ["C", 0.6667, 0.6667, 0.4929], ["C", 0.8333, 0.0, 0.4929], ["C", 0.6667, 0.1667, 0.4929], ["C", 0.8333, 0.5, 0.4929], ["C", 0.0, 0.8333, 0.4929], ["C", 0.0, 0.3333, 0.4929], ["Si", 0.1667, 0.6667, 0.4501], ["Si", 0.3333, 0.0, 0.4501], ["Si", 0.1667, 0.1667, 0.4501], ["Si", 0.3333, 0.5, 0.4501], ["Si", 0.5, 0.8333, 0.4501], ["Si", 0.5, 0.3333, 0.4501], ["Si", 0.6667, 0.6667, 0.4501], ["Si", 0.8333, 0.0, 0.4501], ["Si", 0.6667, 0.1667, 0.4501], ["Si", 0.8333, 0.5, 0.4501], ["Si", 0.0, 0.8333, 0.4501], ["Si", 0.0, 0.3333, 0.4501], ["C", 1.0, 0.5, 0.4359], ["C", 0.1667, 0.8333, 0.4359], ["C", 0.0, 0.0, 0.4359], ["C", 0.1667, 0.3333, 0.4359], ["C", 0.3333, 0.6667, 0.4359], ["C", 0.3333, 0.1667, 0.4359], ["C", 0.5, 0.5, 0.4359], ["C", 0.6667, 0.8333, 0.4359], ["C", 0.5, 1.0, 0.4359], ["C", 0.6667, 0.3333, 0.4359], ["C", 0.8333, 0.6667, 0.4359], ["C", 0.8333, 0.1667, 0.4359], ["Si", 1.0, 0.5, 0.393], ["Si", 0.1667, 0.8333, 0.393], ["Si", 0.0, 0.0, 0.393], ["Si", 0.1667, 0.3333, 0.393], ["Si", 0.3333, 0.6667, 0.393], ["Si", 0.3333, 0.1667, 0.393], ["Si", 0.5, 0.5, 0.393], ["Si", 0.6667, 0.8333, 0.393], ["Si", 0.5, 1.0, 0.393], ["Si", 0.6667, 0.3333, 0.393], ["Si", 0.8333, 0.6667, 0.393], ["Si", 0.8333, 0.1667, 0.393], ["C", 0.1667, 0.6667, 0.3787], ["C", 0.3333, 0.0, 0.3787], ["C", 0.1667, 0.1667, 0.3787], ["C", 0.3333, 0.5, 0.3787], ["C", 0.5, 0.8333, 0.3787], ["C", 0.5, 0.3333, 0.3787], ["C", 0.6667, 0.6667, 0.3787], ["C", 0.8333, 0.0, 0.3787], ["C", 0.6667, 0.1667, 0.3787], ["C", 0.8333, 0.5, 0.3787], ["C", 0.0, 0.8333, 0.3787], ["C", 0.0, 0.3333, 0.3787], ["H", 0.1667, 0.6667, 0.3544], ["H", 0.3333, 0.0, 0.3544], ["H", 0.1667, 0.1667, 0.3544], ["H", 0.3333, 0.5, 0.3544], ["H", 0.5, 0.8333, 0.3544], ["H", 0.5, 0.3333, 0.3544], ["H", 0.6667, 0.6667, 0.3544], ["H", 0.8333, 0.0, 0.3544], ["H", 0.6667, 0.1667, 0.3544], ["H", 0.8333, 0.5, 0.3544], ["H", 0.0, 0.8333, 0.3544], ["H", 0.0, 0.3333, 0.3544], ["Si", 0.0038, 0.506, 0.998], ["Si", 0.1662, 0.8379, 0.0004], ["Si", 0.9984, 0.0025, 0.9984], ["Si", 0.168, 0.3335, 0.0004], ["Si", 0.3343, 0.667, 0.0002], ["Si", 0.3342, 0.1677, 0.9996], ["Si", 0.504, 0.5007, 0.9989], ["Si", 0.6672, 0.8349, 0.999], ["Si", 0.5002, 0.0006, 0.9998], ["Si", 0.6675, 0.3334, 0.0023], ["Si", 0.8319, 0.6664, 0.0014], ["Si", 0.8346, 0.1707, 0.9991], ["C", 0.1688, 0.6707, 0.0136], ["C", 0.3341, 0.0017, 0.014], ["C", 0.1664, 0.1664, 0.0137], ["C", 0.3358, 0.5006, 0.0135], ["C", 0.5003, 0.8335, 0.0139], ["C", 0.5, 0.3337, 0.0143], ["C", 0.6669, 0.6687, 0.014], ["C", 0.8336, 0.0023, 0.0131], ["C", 0.6673, 0.1668, 0.0148], ["C", 0.8357, 0.5013, 0.0144], ["C", 0.9983, 0.8357, 0.0139], ["C", 0.002, 0.3374, 0.0133], ["Si", 0.167, 0.6672, 0.0568], ["Si", 0.3336, 0.0002, 0.0569], ["Si", 0.1662, 0.1662, 0.0568], ["Si", 0.3341, 0.5001, 0.0567], ["Si", 0.4999, 0.8333, 0.0569], ["Si", 0.4994, 0.3332, 0.0571], ["Si", 0.6665, 0.6671, 0.0569], ["Si", 0.8335, 0.0003, 0.0565], ["Si", 0.6667, 0.1662, 0.0573], ["Si", 0.8344, 0.5001, 0.0572], ["Si", 0.9994, 0.8341, 0.0569], ["Si", 0.0, 0.3343, 0.0566], ["C", 0.1667, 0.5, 0.0712], ["C", 0.3333, 0.8333, 0.0712], ["C", 0.1667, 1.0, 0.0712], ["C", 0.3333, 0.3333, 0.0712], ["C", 0.5, 0.6667, 0.0712], ["C", 0.5, 0.1667, 0.0712], ["C", 0.6667, 0.5, 0.0712], ["C", 0.8333, 0.8333, 0.0712], ["C", 0.6667, 1.0, 0.0712], ["C", 0.8333, 0.3333, 0.0712], ["C", 0.0, 0.6667, 0.0712], ["C", 0.0, 0.1667, 0.0712], ["Si", 0.1667, 0.5, 0.1142], ["Si", 0.3333, 0.8333, 0.1142], ["Si", 0.1667, 1.0, 0.1142], ["Si", 0.3333, 0.3333, 0.1142], ["Si", 0.5, 0.6667, 0.1142], ["Si", 0.5, 0.1667, 0.1142], ["Si", 0.6667, 0.5, 0.1142], ["Si", 0.8333, 0.8333, 0.1142], ["Si", 0.6667, 1.0, 0.1142], ["Si", 0.8333, 0.3333, 0.1142], ["Si", 0.0, 0.6667, 0.1142], ["Si", 0.0, 0.1667, 0.1142], ["C", 0.1667, 0.6667, 0.1285], ["C", 0.3333, 0.0, 0.1285], ["C", 0.1667, 0.1667, 0.1285], ["C", 0.3333, 0.5, 0.1285], ["C", 0.5, 0.8333, 0.1285], ["C", 0.5, 0.3333, 0.1285], ["C", 0.6667, 0.6667, 0.1285], ["C", 0.8333, 0.0, 0.1285], ["C", 0.6667, 0.1667, 0.1285], ["C", 0.8333, 0.5, 0.1285], ["C", 0.0, 0.8333, 0.1285], ["C", 0.0, 0.3333, 0.1285], ["Si", 0.1667, 0.6667, 0.1713], ["Si", 0.3333, 0.0, 0.1713], ["Si", 0.1667, 0.1667, 0.1713], ["Si", 0.3333, 0.5, 0.1713], ["Si", 0.5, 0.8333, 0.1713], ["Si", 0.5, 0.3333, 0.1713], ["Si", 0.6667, 0.6667, 0.1713], ["Si", 0.8333, 0.0, 0.1713], ["Si", 0.6667, 0.1667, 0.1713], ["Si", 0.8333, 0.5, 0.1713], ["Si", 0.0, 0.8333, 0.1713], ["Si", 0.0, 0.3333, 0.1713], ["C", 1.0, 0.5, 0.1854], ["C", 0.1667, 0.8333, 0.1854], ["C", 0.0, 0.0, 0.1854], ["C", 0.1667, 0.3333, 0.1854], ["C", 0.3333, 0.6667, 0.1854], ["C", 0.3333, 0.1667, 0.1854], ["C", 0.5, 0.5, 0.1854], ["C", 0.6667, 0.8333, 0.1854], ["C", 0.5, 1.0, 0.1854], ["C", 0.6667, 0.3333, 0.1854], ["C", 0.8333, 0.6667, 0.1854], ["C", 0.8333, 0.1667, 0.1854], ["Si", 1.0, 0.5, 0.2284], ["Si", 0.1667, 0.8333, 0.2284], ["Si", 0.0, 0.0, 0.2284], ["Si", 0.1667, 0.3333, 0.2284], ["Si", 0.3333, 0.6667, 0.2284], ["Si", 0.3333, 0.1667, 0.2284], ["Si", 0.5, 0.5, 0.2284], ["Si", 0.6667, 0.8333, 0.2284], ["Si", 0.5, 1.0, 0.2284], ["Si", 0.6667, 0.3333, 0.2284], ["Si", 0.8333, 0.6667, 0.2284], ["Si", 0.8333, 0.1667, 0.2284], ["C", 0.1667, 0.6667, 0.2427], ["C", 0.3333, 0.0, 0.2427], ["C", 0.1667, 0.1667, 0.2427], ["C", 0.3333, 0.5, 0.2427], ["C", 0.5, 0.8333, 0.2427], ["C", 0.5, 0.3333, 0.2427], ["C", 0.6667, 0.6667, 0.2427], ["C", 0.8333, 0.0, 0.2427], ["C", 0.6667, 0.1667, 0.2427], ["C", 0.8333, 0.5, 0.2427], ["C", 0.0, 0.8333, 0.2427], ["C", 0.0, 0.3333, 0.2427], ["H", 0.1667, 0.6667, 0.2669], ["H", 0.3333, 0.0, 0.2669], ["H", 0.1667, 0.1667, 0.2669], ["H", 0.3333, 0.5, 0.2669], ["H", 0.5, 0.8333, 0.2669], ["H", 0.5, 0.3333, 0.2669], ["H", 0.6667, 0.6667, 0.2669], ["H", 0.8333, 0.0, 0.2669], ["H", 0.6667, 0.1667, 0.2669], ["H", 0.8333, 0.5, 0.2669], ["H", 0.0, 0.8333, 0.2669], ["H", 0.0, 0.3333, 0.2669], ["O", 0.3632, 0.1328, 0.7362], ["O", 0.3355, 0.6606, 0.9621], ["O", 0.599, 0.7761, 0.7758], ["Zr", 0.9604, 0.6867, 0.7539], ["O", 0.3288, 0.5488, 0.8361], ["O", 0.6627, 0.8193, 0.6595], ["O", 0.0353, 0.5519, 0.731], ["O", 0.1497, 0.8464, 0.9632], ["O", 0.6622, 0.3128, 0.6576], ["O", 0.8177, 0.6347, 0.839], ["Zr", 0.8346, 0.4724, 0.8197], ["Zr", 0.3607, 0.3732, 0.6872], ["O", 0.4907, 0.4149, 0.7784], ["O", 0.1698, 0.3316, 0.6599], ["Zr", 0.5143, 0.0784, 0.8139], ["O", 0.7909, 0.6931, 0.774], ["Ti", 0.0051, 0.1511, 0.8003], ["Zr", 0.7101, 0.4767, 0.6883], ["O", 0.5192, 0.9925, 0.6604], ["N", 0.5436, 0.4404, 0.7171], ["O", 0.6354, 0.2934, 0.8315], ["N", 0.586, 0.9761, 0.7203], ["Zr", 0.6469, 0.9502, 0.8667], ["O", 0.0823, 0.822, 0.9096], ["Zr", 0.0072, 0.1598, 0.6873], ["Zr", 0.3915, 0.9561, 0.7434], ["N", 0.2952, 0.0875, 0.8867], ["O", 0.5695, 0.7695, 0.8953], ["N", 0.8462, 0.5815, 0.9079], ["Zr", 0.1601, 0.472, 0.9353], ["N", 0.023, 0.5323, 0.9583], ["O", 0.6054, 0.7381, 0.8391], ["Zr", 0.7803, 0.7986, 0.8096], ["O", 0.021, 0.6498, 0.7974], ["O", 0.3264, 0.1597, 0.9624], ["Zr", 0.4971, 0.2554, 0.8721], ["O", 0.3224, 0.0708, 0.8226], ["N", 0.3637, 0.8689, 0.7854], ["Zr", 0.8994, 0.3563, 0.7467], ["O", 0.5137, 0.0545, 0.8651], ["Ti", 0.9844, 0.6719, 0.9398], ["O", 0.9923, 0.9538, 0.8191], ["Zr", 0.4863, 0.7833, 0.6911], ["O", 0.6594, 0.8341, 0.9618], ["Zr", 0.6519, 0.4657, 0.9329], ["O", 0.3488, 0.8386, 0.9067], ["Zr", 0.3219, 0.384, 0.8094], ["O", 0.6792, 0.031, 0.9134], ["O", 0.3475, 0.5495, 0.7794], ["Zr", 0.6862, 0.1532, 0.6877], ["O", 0.1096, 0.8444, 0.8542], ["O", 0.6148, 0.2696, 0.9103], ["Ti", 0.6557, 0.1605, 0.9414], ["O", 0.8289, 0.6524, 0.9637], ["N", 0.7246, 0.3286, 0.7172], ["Zr", 0.0916, 0.0436, 0.8616], ["O", 0.3886, 0.5717, 0.7126], ["O", 0.1457, 0.815, 0.6596], ["O", 0.7878, 0.43, 0.7734], ["N", 0.1347, 0.8938, 0.7594], ["O", 0.1653, 0.1883, 0.7773], ["Zr", 0.1854, 0.0248, 0.9323], ["Ti", 0.1474, 0.0719, 0.7428], ["Zr", 0.4307, 0.7377, 0.8083], ["O", 0.6063, 0.9578, 0.8215], ["O", 0.9998, 0.0111, 0.9602], ["O", 0.5258, 0.4464, 0.897], ["O", 0.9424, 0.4097, 0.8463], ["O", 0.82, 0.6581, 0.6565], ["O", 0.8711, 0.6644, 0.7111], ["O", 0.1688, 0.3353, 0.9629], ["Zr", 0.566, 0.3112, 0.7506], ["O", 0.9611, 0.2844, 0.7845], ["Ti", 0.3069, 0.9102, 0.8747], ["O", 0.343, 0.2064, 0.6603], ["Ti", 0.9969, 0.2887, 0.8637], ["N", 0.9846, 0.9912, 0.6609], ["O", 0.0066, 0.3103, 0.9071], ["Zr", 0.899, 0.0971, 0.9257], ["N", 0.5077, 0.0028, 0.9605], ["O", 0.8703, 0.179, 0.7221], ["O", 0.9871, 0.4995, 0.659], ["O", 0.6624, 0.7685, 0.7174], ["Ti", 0.9261, 0.7249, 0.8772], ["Zr", 0.8418, 0.8204, 0.6867], ["O", 0.4389, 0.3851, 0.8445], ["O", 0.0793, 0.1042, 0.9063], ["Zr", 0.4966, 0.8221, 0.9348], ["Zr", 0.1825, 0.8579, 0.8073], ["O", 0.525, 0.5015, 0.6576], ["O", 0.3084, 0.7909, 0.7136], ["N", 0.8603, 0.0992, 0.8657], ["N", 0.9517, 0.9803, 0.7232], ["O", 0.8319, 0.9947, 0.7861], ["O", 0.5223, 0.4983, 0.9622], ["N", 0.1205, 0.2408, 0.837], ["O", 0.5724, 0.1383, 0.7703], ["N", 0.3157, 0.6675, 0.6607], ["Zr", 0.7515, 0.957, 0.7431], ["Zr", 0.5113, 0.586, 0.7486], ["O", 0.1951, 0.2354, 0.7151], ["O", 0.8855, 0.8652, 0.8782], ["O", 0.6689, 0.3282, 0.9649], ["O", 0.3015, 0.5366, 0.9015], ["Zr", 0.1463, 0.6602, 0.684], ["Zr", 0.4582, 0.568, 0.8727], ["N", 0.8457, 0.1675, 0.6611], ["O", 0.3193, 0.8065, 0.8405], ["N", 0.8305, 0.1777, 0.96]]}, "definitions": "The barrier for holes is the channel's valence edge less the insulator's, and that for electrons is the insulator's conduction edge less the channel's. By our own rule, the glass's valence edge passes over one filled level for every 20 anions, which in oxides usually puts it 0.2 to 0.7 eV under the highest, and with nitrogen can put it further. Its conduction edge passes over up to as many empty levels that are spread over fewer than ten atoms.", "run_times": ["r²SCAN and HSE06 on the channel's crystal (8 atoms): 8 s on 16 vCPUs (Intel Xeon).", "melt, quench and vibrations of the glass with PET-MAD, 6 runs (99 atoms): 643 to 735 s each on 4 vCPUs (Intel Xeon).", "r²SCAN relaxation of the glass in the DFT code, 6 runs (99 atoms): 232 to 720 s each on 16 vCPUs (Intel Xeon).", "levels of the glass in the DFT code, once with HSE06 and twice with dielectric-dependent PBE0, 6 runs (99 atoms): 301 to 683 s each on 16 vCPUs (Intel Xeon).", "melt and quench of the insulator on the channel with PET-MAD, 10 runs (277 atoms): 645 to 2,069 s each on 16 vCPUs (AMD EPYC, Intel Xeon).", "r²SCAN relaxation of the stack in the DFT code, 10 runs (373 atoms): 207 to 551 s each on 16 vCPUs (Intel Xeon)."]}